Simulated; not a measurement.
{"formula": "Zr2Ni2Pd", "space_group": "P4/mbm", "property": "relaxed structure and formation energy", "method": {"name": "r²SCAN", "program": "dft", "known_error": "On alloys and other crystals with few anions or none in our tests, it missed measured formation enthalpies by 0.05 eV per atom and volumes by 1.5% on average. Its competing phases and elements may have used any of our builds. Put on one zero, their energies agreed within 0.13 meV per atom in nine of ten, but about one magnetic run in fifty ended in another state."}, "notes": ["A learned potential took the relaxation's first steps, and DFT finished it. No distortion of lower symmetry was looked for, except any that an order of spins or orbitals brings, so the crystal may be unstable against one.", "The hull is built from a list of measured and predicted phases of these elements, in the same method. Most of those were relaxed by a learned potential and then loosely by DFT, which in a few left the potential's cell as it was.", "In our tests the cohesive energies of 22 transition metals missed by 0.4 eV per atom on average, and a compound carries its elements' errors in proportion.", "The states at the Fermi level are averaged over about 0.1 eV.", "The formation energy is relative to ω-Zr (lower in r²SCAN than its usual form), ferromagnetic fcc Ni and fcc Pd (ferromagnetic in r²SCAN, unlike the real metal; the moments lower that metal by about 10 meV per Pd atom).", "Our list of phases has no other structure of this formula, so none was compared."], "values": {"formation_energy_eV_per_atom": -0.562, "energy_above_hull_meV_per_atom": 0, "cohesive_energy_eV_per_atom": 5.52, "band_gap_eV": 0.0, "states_at_fermi_level_per_eV_per_atom": 0.63, "unenhanced_sommerfeld_coefficient_mJ_per_K2_per_mol_of_atoms": 1.49, "density_g_per_cm3": 8.49, "volume_Å3_per_atom": 15.89, "magnetic_order": "none", "dimensions_of_bonding": 3, "is_polar": false, "nearest_neighbours_Å": {"Ni–Ni": 2.47, "Zr–Ni": 2.57, "Ni–Pd": 2.75}, "neighbours": {"Zr": "6 Ni (2 at 2.57 and 4 at 2.67 Å), 4 Pd at 3.05 Å and 2 Zr at 3.27 Å", "Ni": "1 Ni at 2.47 Å, 6 Zr (2 at 2.57 and 4 at 2.67 Å) and 2 Pd at 2.75 Å", "Pd": "4 Ni at 2.75 Å, 8 Zr at 3.05 Å and 2 Pd at 3.27 Å"}, "lowest_mixture_of_other_formulas": [{"formula": "ZrNi", "space_group": "Cmcm", "share_of_atoms": 0.6, "formation_energy_eV_per_atom": -0.456, "structure_is_from": "the Materials Project"}, {"formula": "ZrPd3", "space_group": "P6_3/mmc", "share_of_atoms": 0.267, "formation_energy_eV_per_atom": -0.847, "structure_is_from": "the Materials Project"}, {"formula": "ZrNi3", "space_group": "P6_3/mmc", "share_of_atoms": 0.133, "formation_energy_eV_per_atom": -0.441, "structure_is_from": "the Materials Project"}], "energy_above_that_mixture_meV_per_atom": -4}, "structure": {"cell": {"a": 6.968, "c": 3.273}, "sites": [["Zr", "4g", 0.1743, 0.6743, 0], ["Ni", "4h", 0.3748, 0.8748, 0.5], ["Pd", "2b", 0, 0, 0.5]], "relaxed_in": "r²SCAN", "before_relaxation": {"source": "a calculated one from the Open Quantum Materials Database", "space_group": "P4/mbm", "cell": {"a": 6.995, "c": 3.311}, "sites": [["Zr", "4g", 0.1743, 0.6743, 0], ["Ni", "4h", 0.375, 0.875, 0.5], ["Pd", "2b", 0, 0, 0.5]]}}, "notes_on_the_results": {"notes": ["The relaxed crystal is itself among the listed phases, one from OQMD.", "No lower state came from starting with parallel or opposed spins."]}, "run_times": {"relaxation_and_ground_state": ["The learned potential PET-OMat, first guess at the structure, which DFT may not use (10 atoms): 7 s on 4 vCPUs (Intel Xeon).", "r²SCAN single point, 10 runs: from 8 s (10 atoms, 72 k-points, spin-polarised) to 60 s (10 atoms, 550 k-points) on 4 vCPUs, summing to 3.8 min.", "r²SCAN single point (20 atoms, 96 k-points, spin-polarised, light settings): 13 s on 16 vCPUs (AMD EPYC).", "r²SCAN relaxation (10 atoms, 224 k-points, 5 steps): 13 s on 4 vCPUs (AMD EPYC).", "r²SCAN single point with band energies (10 atoms, 256 k-points, bands at 158 k-points): 26 s on 4 vCPUs (Intel Xeon 6975P-C).", "Together these used 22 vCPU-minutes."]}}